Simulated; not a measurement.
{"formula": "Ru2TiGa", "space_group": "P4/mmm", "property": "optical response and colour of a metal", "method": {"name": "r²SCAN", "program": "dft", "known_error": "In our tests on 21 metals, its reflectance near 633 nm missed the measured one by 4 percentage points in the median, but by 19 to 28 in copper, TiN and AuAl₂, and in an earlier test by 38 in VN."}, "notes": ["The spectrum is that of independent particles, without local fields or spin–orbit coupling. The free electrons' damping isn't calculated, but taken as 0.1 eV. The transitions between bands are smeared by 0.1 eV, and their lifetimes, which would smooth peaks and dips, are left out.", "A reflectance is a flat surface's at normal incidence, and the colour is that of its mirror reflection in daylight. They and ε are means over polarisations. The film is free-standing and has that mean ε, and the sunlight is AM1.5G. The sphere is far smaller than the wavelength, and a value for a range is a mean over photon energy. The dip is the lowest clear local minimum from 390 to 750 nm, and its place is only rough.", "The lowest plasmon is taken as the first energy at which ε₁ rises through zero with an ε₂ under 2, or under 5 if that zero is sharp. The strongest peak of energy loss can lie far higher. Over 8 eV ε₁ often grazes zero, so the plasmon can be many eV wide, and another zero could have counted. Its energy hasn't been tested against measurement."], "structure": {"cell": {"a": 4.239, "c": 3.082}, "sites": [["Ru", "2e", 0, 0.5, 0.5], ["Ti", "1a", 0, 0, 0], ["Ga", "1c", 0.5, 0.5, 0]], "relaxed_in": "r²SCAN", "starting_structure": "a calculated one from the Open Quantum Materials Database"}, "values": {"unscreened_plasma_energy_of_free_electrons_eV": 4.98, "least_unscreened_plasma_energy_over_polarisations_eV": 4.42, "polarisation_of_plasmon_and_onset": "along c", "lowest_plasmon_eV": 13.28, "interband_onset_eV": null, "reflectance_percent": {"450 nm": 57, "550 nm": 54, "633 nm": 50, "650 nm": 49}, "permittivity_at_633_nm": {"ε1": 22, "ε2": 20}, "dip_in_reflectance": {"wavelength_nm": 410, "reflectance_percent": 55}, "interband_ε2": {"0.5 eV": 46, "0.75 eV": 14, "1 eV": 4.6, "1.25 eV": 7.5, "1.5 eV": 12, "2 eV": 20, "3 eV": 25, "5 eV": 11}, "colour_CIELAB": {"L*": 78, "a*": -3, "b*": -4, "C*": 5}, "sunlight_absorbed_by_an_opaque_piece_percent": 46, "daylight_through_a_10_nm_film_percent": 14, "width_of_hyperbolic_range_eV": 0.0, "absorption_of_a_small_sphere_in_water_um2_per_um3": {"400 to 700 nm": 7.1, "700 to 1350 nm": 5.9}, "mean_interband_ε2_from_800_to_2500_nm": 13}, "ground_state": {"method": "r²SCAN", "program": "dft", "energy_above_hull_meV_per_atom": 15, "magnetic_order": "none"}, "notes_on_the_results": {"notes": ["The free electrons' plasma energy is 4.98 eV (4.4 across c and 5.9 along c). The plasmon is given for light polarised along c, where the crystal conducts best. That polarisation's ε₁ first rises through zero at 1.20 eV, but with an ε₂ of 7.1 that is too damped to count as a plasmon. The lowest zero that is sharp, or has little loss, is the plasmon at 13.28 eV.", "Up to 8 eV, the mean ε₂ of the transitions between bands has a local peak of 36 at 2.5 eV. For light polarised along c, the ε₂ of the transitions between bands is already over 1 at 0.3 eV, the lowest energy that is looked at, so no onset is given. A clear window, in which it stays under 1 just above the plasmon, is looked for only where the plasmon lies under 5 eV.", "At 633 nm, depending on the polarisation, it reflects 52% across c and 45% along c, a contrast of 8 points by the unrounded values.", "Between 0.5 and 5 eV, a small sphere of it in water absorbs with its most prominent peak at 1.14 eV, where its cross-section for each volume is 10 μm² per μm³ and ε is −4.6 + 5.9i for the polarisation that absorbs most. By 5 eV that cross-section has risen further, to 47. The sphere's plasmon needs ε₁ near −3.5 and a small ε₂.", "From 3.42 eV to 3.65 eV, ε₁ is negative for one polarisation and positive for another, and that is the widest of several such stretches. But to count as hyperbolic it has to be larger in size than ε₂ in both, and no such range is 0.05 eV wide. Within that stretch it comes nearest at 3.57 eV, where ε is −2.2 + 26i across c and 1.9 + 24i along c.", "The remaining notes are on the crystal's structure and ground state.", "The crystal lies 15 meV per atom above another structure of this formula, one from the Materials Project in space group Fm-3m."]}, "run_times": {"this_property": ["r²SCAN single point with independent-particle optics (4 atoms, 1,000 k-points, 62 bands, k·p interpolation between the k-points): 36 s on 4 vCPUs (AMD EPYC)."]}}